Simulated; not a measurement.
{"material": "amorphous Si₉₀N₁₀ at 2.335 g/cm³", "family": "covalent amorphous films", "design": {"base": "Si", "second": "N", "second_percent": 10, "third": null, "third_percent": 0, "fourth": null, "fourth_percent": 0, "packing": 97}, "nominal_atomic_percent": {"N": 10.0, "Si": 90.0}, "method": "One cell of this glass, which learned potentials quenched from the melt and DFT then relaxed. One cell's values scatter about the glass's. Springs hindered gas molecules from forming while it was hot, and where there is Si they also hinder any O from bonding to C or H. The density is an input. So fast a quench leaves far more dangling bonds than a real film has, and the composition may really crystallise or unmix. VASP then calculated the cells in r²SCAN+rVV10 at one k-point, without spin. A cell counts as relaxed if no force is over 0.15 eV/Å. A learned potential proposes how the ions follow a strain or a field, and directions in which it slides are pinned. That can leave one cell's modulus a fifth too high. The moduli are Voigt's averages, an upper bound. Neighbours are counted within 0.4 Å of the sum of their covalent radii but not across four-membered rings, and their means are over the atoms other than hydrogen. The mean bond length averages each kind of bond's median, and leaves out bonds to hydrogen. The formation energy is from the elements' crystals and molecules, whose runs had their own cutoff and k-meshes, with no correction. The electrons' responses are plain r²SCAN's. The spectrum is of independent electrons on a finer mesh, with the empty bands raised by HSE06's shift. The index is at 633 nm, from ε∞ in a finite field, with that spectrum's dispersion. A defect's absorption can pull a cell's index below √ε∞.", "check_against_measurements": {"summary": "Against measurements on deposited films, at their measured densities, this method's mean error, and its root-mean-square error in a change, were: Young's modulus 15% high and 31% (9 cases, and 4 with no value); index 31% high and 76% (10 cases, and 7 with no value); dielectric constant κ 4% low and 23% (13 cases, and 1 with no value). Over amorphous materials of all sorts, they were 1% high and 2% for 50 bond lengths, and 1% high and 13% for 53 coordination numbers. The index did no better than predicting no change. No formation energy or thermal conductivity was compared.", "properties": {"Young's modulus": {"bar": "missed, with an error in a change of 31%, against a bar of 22% and 143% for predicting no change", "least_change_taken_as_resolved": "37%"}, "dielectric constant κ": {"bar": "missed, with an error in a change of 23%, against a bar of 15% and 40% for predicting no change", "least_change_taken_as_resolved": "27%"}, "mean bond length": {"bar": "missed, with an error in a change of 2.7% among films, against a bar of 2% and 22% for predicting no change", "least_change_taken_as_resolved": "4%"}, "mean coordination number": {"bar": "missed, with an error in a change of 13% (15% among films), against a bar of 10% and 69% for predicting no change", "least_change_taken_as_resolved": "17%"}}, "failed": {"refractive index": "an error in a change of 76%, against a bar of 3.5% and 18% for predicting no change"}}, "atoms_in_the_cell": {"N": 10, "Si": 90}, "density_g_per_cm3": 2.335, "youngs_modulus_gpa": 123.949, "mean_coordination": 3.92, "mean_bond_length_angstrom": 2.296, "formation_energy_ev_per_atom": 0.071, "pressure_gpa": -3.165, "bulk_modulus_gpa": 77.678, "shear_modulus_gpa": 50.22, "hse06_gap_between_levels_at_gamma_ev": 0.518, "failures": ["It gave no response to a field. The electrons didn't reach self-consistency."], "structure_from_the_learned_potential": {"cubic_cell_side_angstrom": 12.379, "positions_angstrom": {"N": [[11.629, 8.421, 12.124], [2.48, 11.996, 11.042], [1.844, 0.73, 8.479], [6.773, 2.451, 8.768], [6.531, 2.415, 11.586], [4.286, 1.555, 9.794], [6.239, 0.219, 7.019], [6.569, 12.364, 9.858], [4.216, 11.338, 8.776], [9.258, 8.64, 10.733]], "Si": [[10.785, 0.024, 7.813], [4.021, 5.09, 2.908], [9.992, 0.852, 5.7], [3.606, 9.696, 8.611], [12.308, 6.118, 7.874], [7.348, 3.34, 4.328], [8.806, 10.957, 2.484], [9.944, 7.949, 12.175], [6.543, 11.878, 5.42], [3.149, 4.883, 6.77], [11.451, 0.027, 12.356], [0.333, 5.289, 1.169], [12.081, 2.862, 10.254], [8.682, 5.117, 9.79], [3.196, 0.184, 9.504], [6.413, 7.612, 1.383], [8.649, 8.528, 1.71], [11.664, 3.213, 1.557], [9.293, 0.371, 11.371], [5.544, 4.723, 4.948], [6.721, 8.004, 6.635], [2.719, 8.208, 0.157], [8.444, 3.012, 8.687], [0.905, 4.193, 6.915], [3.058, 11.84, 4.325], [11.712, 6.088, 3.308], [3.537, 3.137, 9.554], [8.81, 5.51, 6.53], [4.712, 5.004, 8.632], [11.832, 0.657, 4.182], [12.001, 5.096, 11.255], [0.002, 9.347, 5.042], [0.725, 7.937, 3.227], [6.038, 7.746, 11.368], [0.911, 8.007, 6.772], [0.551, 10.808, 1.384], [9.364, 6.795, 3.178], [3.05, 7.201, 3.584], [0.502, 8.573, 0.942], [5.941, 11.588, 8.426], [7.382, 9.683, 8.177], [0.352, 2.748, 3.562], [11.804, 4.306, 4.999], [10.342, 8.611, 9.35], [6.293, 1.243, 3.798], [10.141, 1.56, 9.506], [3.411, 0.243, 0.085], [6.142, 5.232, 1.645], [3.114, 6.111, 10.022], [4.487, 8.761, 6.577], [4.028, 9.848, 1.292], [8.2, 4.759, 2.694], [8.781, 11.294, 4.84], [1.269, 9.67, 8.437], [9.692, 10.266, 7.85], [4.88, 8.647, 3.028], [11.01, 11.857, 2.251], [0.925, 11.556, 5.325], [7.622, 9.17, 10.444], [5.545, 11.535, 0.411], [3.9, 8.226, 10.514], [5.862, 4.055, 11.926], [0.822, 6.597, 9.956], [2.616, 11.545, 2.041], [6.426, 5.694, 6.931], [2.962, 7.108, 5.932], [8.655, 2.87, 6.232], [0.777, 11.904, 7.698], [2.59, 2.395, 0.532], [4.821, 10.3, 4.833], [8.71, 7.545, 5.286], [7.943, 1.885, 0.214], [2.69, 3.007, 2.842], [0.071, 8.827, 10.474], [1.417, 2.477, 8.639], [7.116, 0.248, 1.821], [10.008, 6.389, 8.331], [6.442, 5.649, 10.303], [3.504, 4.237, 11.686], [10.046, 9.469, 5.675], [9.774, 5.483, 11.816], [6.421, 1.972, 7.121], [9.374, 3.712, 1.004], [2.687, 5.874, 0.931], [3.98, 1.625, 4.231], [4.455, 2.991, 6.087], [0.934, 11.107, 11.373], [0.327, 1.978, 12.307], [6.033, 1.608, 10.092], [7.283, 11.389, 11.124]]}}, "structure_relaxed_by_dft": {"cubic_cell_side_angstrom": 12.379, "positions_angstrom": {"N": [[11.643, 8.402, 12.143], [2.457, 11.969, 11.044], [1.841, 0.738, 8.483], [6.763, 2.451, 8.75], [6.527, 2.437, 11.573], [4.275, 1.553, 9.781], [6.223, 0.184, 7.014], [6.557, 12.374, 9.847], [4.214, 11.327, 8.791], [9.289, 8.634, 10.726]], "Si": [[10.789, 0.026, 7.821], [4.029, 5.067, 2.925], [9.987, 0.824, 5.691], [3.603, 9.685, 8.618], [12.351, 6.128, 7.914], [7.352, 3.362, 4.33], [8.801, 10.953, 2.479], [9.954, 7.961, 12.188], [6.539, 11.868, 5.41], [3.158, 4.875, 6.735], [11.452, 12.377, 12.315], [0.297, 5.301, 1.195], [12.089, 2.896, 10.254], [8.692, 5.153, 9.765], [3.188, 0.173, 9.509], [6.396, 7.595, 1.392], [8.64, 8.545, 1.705], [11.668, 3.203, 1.537], [9.293, 0.423, 11.356], [5.515, 4.711, 4.963], [6.712, 7.982, 6.665], [2.74, 8.192, 0.179], [8.434, 3.029, 8.68], [0.903, 4.211, 6.915], [3.068, 11.824, 4.325], [11.684, 6.127, 3.305], [3.537, 3.145, 9.545], [8.906, 5.473, 6.499], [4.704, 4.996, 8.622], [11.827, 0.656, 4.163], [11.989, 5.135, 11.26], [12.364, 9.368, 5.029], [0.72, 7.972, 3.232], [6.046, 7.781, 11.364], [0.901, 7.996, 6.737], [0.566, 10.799, 1.435], [9.327, 6.813, 3.19], [3.032, 7.206, 3.606], [0.529, 8.569, 0.939], [5.933, 11.572, 8.426], [7.385, 9.673, 8.192], [0.318, 2.755, 3.565], [11.803, 4.372, 5.008], [10.376, 8.62, 9.344], [6.287, 1.25, 3.789], [10.147, 1.606, 9.492], [3.393, 0.234, 0.076], [6.133, 5.205, 1.631], [3.141, 6.115, 10.085], [4.49, 8.763, 6.592], [4.053, 9.82, 1.302], [8.209, 4.765, 2.681], [8.767, 11.291, 4.833], [1.27, 9.657, 8.407], [9.709, 10.265, 7.851], [4.888, 8.631, 3.06], [11.013, 11.839, 2.232], [0.926, 11.567, 5.316], [7.658, 9.181, 10.455], [5.546, 11.521, 0.398], [3.916, 8.252, 10.526], [5.855, 4.078, 11.908], [0.854, 6.628, 9.993], [2.635, 11.512, 2.045], [6.492, 5.658, 6.913], [2.961, 7.118, 5.937], [8.59, 2.784, 6.234], [0.78, 11.905, 7.693], [2.57, 2.376, 0.537], [4.833, 10.291, 4.839], [8.687, 7.548, 5.313], [7.94, 1.908, 0.204], [2.663, 3.001, 2.845], [0.102, 8.865, 10.45], [1.419, 2.491, 8.634], [7.103, 0.256, 1.808], [10.052, 6.412, 8.317], [6.456, 5.687, 10.286], [3.495, 4.23, 11.686], [10.039, 9.476, 5.667], [9.761, 5.502, 11.831], [6.403, 1.938, 7.107], [9.379, 3.713, 0.995], [2.665, 5.84, 0.974], [3.978, 1.615, 4.215], [4.431, 2.932, 6.115], [0.902, 11.069, 11.411], [0.306, 1.953, 12.298], [6.023, 1.619, 10.084], [7.302, 11.412, 11.108]]}}, "run_times": ["melt and quenches on learned NEPs in LAMMPS, and an anneal on PET-MAD-S 1.6, 6 runs (100 atoms): 4,105 to 5,860 s each on 4 vCPUs (AMD EPYC).", "r²SCAN+rVV10 relaxation in VASP, 6 runs (100 atoms): 435 to 1,562 s each on 16 vCPUs (AMD EPYC, Intel Xeon).", "r²SCAN response to a field in VASP (100 atoms): 1,707 s on 16 vCPUs (AMD EPYC).", "r²SCAN+rVV10 force constants in VASP (100 atoms): 844 s on 16 vCPUs (AMD EPYC).", "r²SCAN+rVV10 elastic constants in VASP, 6 runs (100 atoms): 801 to 1,387 s each on 16 vCPUs (AMD EPYC, Intel Xeon).", "HSE06 levels in VASP, 4 runs (100 atoms): 117 to 210 s each on 16 vCPUs (AMD EPYC, Intel Xeon).", "r²SCAN optical spectrum in VASP, 4 runs (100 atoms): 716 to 925 s each on 16 vCPUs (AMD EPYC).", "r²SCAN response to a field in VASP, with no result, 3 runs: 123 to 6,366 s each on 16 vCPUs (AMD EPYC)."]}